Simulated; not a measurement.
{"formula": "Sr2AmO4", "space_group": "Pbam", "property": "magnetic ordering temperature, exchange couplings and magnons", "method": {"name": "r²SCAN fit to collinear orders' energies, with a classical Monte Carlo", "program": "The DFT code and UppASD 6.0.2", "known_error": "Our tests had too few crystals with such spins to give its error."}, "notes": ["These values belong to the calculated collinear order, which may well not be the real one, and another order would have others.", "The couplings are from the energies of collinear orders, with the relaxed crystal held. 13 runs were made, in cells of up to 28 atoms. The k-meshes have 48 to 96 points.", "The Curie–Weiss temperature is much rougher than an ordering temperature, and can have the wrong sign where couplings compete.", "With the same couplings, quantum spins S would have mean-field and Curie–Weiss temperatures (S + 1)/S times as large as these classical ones.", "The remaining notes are on the crystal's structure and ground state.", "Nearly all the compounds of Am from which the hull is built are copies of like elements' compounds, so a missing competing phase is likelier than usual.", "A partly filled 5f shell has several states in r²SCAN, and a calculation can end in one that is up to 0.1 eV per atom above the lowest, with another gap and another ranking of the magnetic orders. In our tests against measurement, r²SCAN bound trivalent americium too weakly, by about 0.8 eV for each Am atom, and tetravalent by 0.4. So it can make americium divalent where it really isn't.", "r²SCAN puts the filled 5f levels of americium too high and the empty ones too low, so the real gap may be much wider than r²SCAN's, as it was by 1.5 to 2 eV in our tests of three dioxides.", "With spin–orbit coupling a gap in r²SCAN is usually too narrow, so it needn't be nearer the real one than the gap without.", "r²SCAN can choose the wrong magnetic order, or give one to a crystal that really has none."], "caution": "Some of these results are doubtful; see the notes after them.", "values": {"neel_temperature_K": null}, "structure": {"cell": {"a": 6.102, "b": 10.221, "c": 3.609}, "sites": [["Sr", "4g", 0.0658, 0.3201, 0], ["Am", "2b", 0, 0, 0.5], ["O", "4g", 0.2221, 0.0459, 0], ["O", "4h", 0.141, 0.8072, 0.5]], "relaxed_in": "r²SCAN", "starting_structure": "a guess, made by putting other elements into another crystal's structure, with its cell estimated from like compounds, by learned potentials and a fit to DFT's volumes"}, "ground_state": {"method": "r²SCAN", "program": "dft", "energy_above_hull_meV_per_atom": 0, "magnetic_order": "antiferromagnetic"}, "notes_on_the_results": {"notes": ["Because of the f moments of Am, none of the figures below is given as a value.", "They are fitted to E = −Σ J e·e over pairs of unit vectors, so a positive J favours parallel spins. There are 5 couplings, out to 7.1 Å, which take in those of longer bonds. The model lacks a coupling between spins two steps apart along a row of neighbours, at 7.2 Å, which no order in a merely doubled cell can show. The fit misses the energies by 0.01 meV per spin, where those energies span 9.7 meV per spin. The spins are Am 5.0 μB, by the orders' net moments. Spin–orbit coupling is left out, and the functional describes the f moments of Am badly, so what follows may be far from the truth.", "The chief couplings in meV, each with the first atom's number of such neighbours and how their spins lie: Am–Am −3.72 (2 at 3.61 Å, opposed), +0.53 (4 at 5.95 Å, half opposed), −0.24 (2 at 6.10 Å, opposed), +0.19 (8 at 6.96 Å, half opposed), −0.02 (4 at 7.09 Å, parallel).", "All of one atom's couplings add up to: Am +7.85 meV. In such a sum each counts as positive where it favours this order. In the model, parallel spins lie 6.1 meV per spin above this order, with the structure held.", "Cooled in UppASD, the model ends in a spiral or canted state, 0.06 meV per spin below this order. That gain is 1.4% of the cooled state's energy. In that state the Am–Am pairs at 5.95 Å that are opposed in this order have a mean cosine of +0.38, and the Am–Am pairs at 6.96 Å that are parallel in this order have a mean cosine of −0.38.", "In a classical Monte Carlo (UppASD) the cooled state orders at 8.6 K, against 31 K in mean field. That state isn't the collinear order that was calculated. In one direction its order has next to no stiffness, since its layers or chains are hardly coupled or since couplings cancel, and a lone layer or chain of such spins never quite orders. So the Monte Carlo's figure is only an estimate: the temperature at which the order spreads across the finite sample that was simulated, or across one of its layers. Whether and where the real crystal orders would depend on its anisotropy and on quantum fluctuations, which are left out. The Curie–Weiss temperature is −17 K for these classical spins.", "The remaining notes are on the crystal's structure and ground state.", "The ground state's moments on americium are the spins alone, without the orbital moments that spin–orbit coupling brings. The real moments on americium, and their order, may be quite different, or they may vanish."]}, "run_times": {"this_property": ["r²SCAN single point, 12 runs (spin-polarised): from 17 s (28 atoms, 54 k-points) to 52 s (28 atoms, 48 k-points) on 16 vCPUs, summing to 7.1 min.", "r²SCAN single point (14 atoms, 96 k-points, spin-polarised): 65 s on 4 vCPUs (Intel Xeon).", "UppASD, classical Heisenberg Monte Carlo temperature scan with the model's ground state (4 spins and 40 couplings per cell, supercells of some thousands of spins): 24 s on 16 vCPUs (AMD EPYC).", "Together these used 2.1 vCPU-hours."]}}